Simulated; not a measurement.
{"formula": "YRhSi", "space_group": "P4/nmm", "property": "magnetic ground state among collinear orders", "method": {"name": "r²SCAN", "program": "dft", "known_error": "On metals with no moment on V to Ni or in an f shell in our tests, it told rightly whether a magnet has a net moment or is an antiferromagnet in 4 of 7, gave moments to 7 of 18 that have no magnetic order, and made weak magnets' moments several times too large. Its competing phases and elements may have used any of our builds. Put on one zero, their energies agreed within 0.13 meV per atom in nine of ten, but about one magnetic run in fifty ended in another state."}, "notes": ["The moments are spins alone, and a site's is that within a sphere whose radius is about 0.4 of its atom's shortest bond.", "The polarisation is averaged over about 0.1 eV."], "caution": "Some of these results are doubtful; see the notes after them.", "values": {"magnetic_order": "ferromagnetic", "kind_of_order_is_decided_in_this_method": false, "net_moment_μB_per_formula_unit": 0.31, "magnetisation_T": 0.064, "site_moments_μB": {"Y": 0.1}, "spin_polarisation_at_fermi_level_percent": 25, "list_of_orders": [{"order": "parallel spins", "energy_meV_per_magnetic_atom": 0}, {"order": "no moments", "energy_meV_per_magnetic_atom": 21}]}, "structure": {"origin_choice": 2, "cell": {"a": 4.044, "c": 6.899}, "sites": [["Y", "2c", 0.25, 0.25, 0.3297], ["Rh", "2a", 0.75, 0.25, 0], ["Si", "2c", 0.25, 0.25, 0.8016]], "relaxed_in": "r²SCAN", "starting_structure": "a calculated one from the Alexandria database"}, "ground_state": {"method": "r²SCAN", "program": "dft", "energy_above_hull_meV_per_atom": 43}, "notes_on_the_results": {"notes": ["By their coarse meshes of k-points, the list's energies can be several meV off.", "The crystal lies 43 meV per atom above another structure of this formula, one from the Materials Project in space group Pnma.", "The magnetic order is undecided, since a rougher run with opposed spins, which are slight within the atomic spheres, ended near or below parallel spins and wasn't followed up. The values are for the lowest of the other states. DFT often gives a metal weak moments that the real one lacks, so this one's may not be real.", "No state is clearly lower than this one, of those found from seven collinear starts. The list's distances and energies, per Y, are from rougher runs with fewer k-points, on the structure relaxed from parallel spins. With the two compared states relaxed and with the full k-points, the best other state lies 17.0 meV per Y higher. One rougher run, whose opposed spins are slight within the atomic spheres, ended 1.0 meV per Y above parallel spins, and isn't counted among the other states. So parallel spins may lead by less or not at all."]}}